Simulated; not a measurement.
{"formula": "K4RhO5", "space_group": "I4", "property": "effective masses", "method": {"name": "r²SCAN without spin–orbit coupling or phonons, as the bare bands' conductivity masses, averaged over each edge's carriers at 300 K", "program": "The DFT code and BoltzTraP2 26.3.1"}, "notes": ["A carrier's mass is the harmonic mean over directions.", "The distance to the next band is the least at one k-point, among the states within 0.1 eV of the edge.", "The moments are held in their order, which a real crystal may have lost at 300 K. Another order, even of nearly the same energy, can halve or double a heavy mass.", "Values are capped at 50 mₑ. A heavier mass is only rough, and the interpolation's noise can make it far too light.", "The remaining notes are on the crystal's structure and ground state.", "r²SCAN can choose the wrong magnetic order, or give one to a crystal that really has none."], "caution": "Some of these results are doubtful; see the notes after them.", "structure": {"cell": {"a": 8.018, "c": 5.378}, "sites": [["K", "8c", 0.0987, 0.2982, 0], ["Rh", "2a", 0, 0, 0.4532], ["O", "2a", 0, 0, 0.1123], ["O", "8c", 0.073, 0.2245, 0.5053]], "relaxed_in": "r²SCAN", "starting_structure": "a calculated one from the Alexandria database"}, "values": {"electron_mass_mₑ": 38, "electron_masses_by_direction_mₑ": {"in the ab plane": 32, "along c": "over 50"}, "electron_density_of_states_mass_mₑ": 21, "effective_density_of_conduction_states_at_300_K_per_cm3": 2.5e+21, "distance_to_the_next_conduction_band_of_its_spin_eV": 0.02, "hole_mass_mₑ": "over 50", "hole_masses_by_direction_mₑ": {"in the ab plane": "over 50", "along c": 42}, "hole_density_of_states_mass_mₑ": 20, "effective_density_of_valence_states_at_300_K_per_cm3": 2.3e+21, "distance_to_the_next_valence_band_of_its_spin_eV": 0.07}, "ground_state": {"method": "r²SCAN", "program": "dft", "energy_above_hull_meV_per_atom": 10, "magnetic_order": "antiferromagnetic"}, "notes_on_the_results": {"notes": ["Electrons: 32.4 mₑ in the ab plane and 56 along c, with a harmonic mean of 37.8. Their density-of-states mass, with all bands and valleys, is 21.2 mₑ. At the edge's own wavevector, the next band of its spin lies 0.21 eV higher. Among the states within 0.1 eV of the edge, that vertical distance falls to about 0.02 eV.", "Holes: 89 mₑ in the ab plane and 41.9 along c, with a harmonic mean of 65. Their density-of-states mass, with all bands and valleys, is 20.2 mₑ. At the edge's own wavevector, the next band of its spin lies 0.11 eV lower. Among the states within 0.1 eV of the edge, that vertical distance falls to about 0.07 eV.", "The gap of these bands, 1.13 eV, is well under HSE06's, 2.12, so their edges may be other states than the real ones, or have other shapes.", "The magnetic cell is twice as large as the crystal's primitive cell. That folds the bands, so the next band can be the same one, brought from another wavevector.", "The remaining notes are on the crystal's structure and ground state.", "Without a U, the gap in r²SCAN of a compound with moments on an open d shell can be several times too narrow.", "The ground state leaves out spin–orbit coupling, which is strong on Rh, and can change or remove the moments, and with them the order and any gap."], "on_the_method": {"known_error": "We have no test on magnets or on bands as narrow as its electrons' and holes', whose masses depend strongly on the functional, and whose real carriers often hop as small polarons."}}, "run_times": {"this_property": ["r²SCAN single point with band energies, 4 runs (20 atoms, 128 k-points, spin-polarised): from 43 s (bands at 28 k-points) to 93 s (bands at 320 k-points) on 16 vCPUs, summing to 4.2 min.", "BoltzTraP2, band interpolation and Boltzmann transport (20 atoms, 16 bands, 91 irreducible k-points): 5 s on 4 vCPUs (AMD EPYC).", "Together these used 68 vCPU-minutes."]}}